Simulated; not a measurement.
{"formula": "Sr3O(CO4)", "space_group": "I4/mcm", "property": "Seebeck coefficient against doping and temperature", "of": {"carriers": "holes"}, "method": {"name": "Boltzmann equation at a constant relaxation time, on r²SCAN's bands with spin–orbit coupling", "program": "The DFT code and BoltzTraP2 26.3.1", "known_error": "In our only tests with gaps over 1 eV in r²SCAN, on three oxides and TiCoSb, whose gaps reach 2.2 eV, it fell short of all 14 measured coefficients, typically by a third."}, "notes": ["BoltzTraP2 interpolated the bands from 115 k-points that symmetry leaves distinct, and misses further points near the edges by about 2 meV.", "Each mass is that of one parabolic band with as many holes and the same conductivity or Seebeck coefficient.", "The values without an axis are for grains of all orientations side by side.", "While one sign of carrier conducts, the coefficient depends on how the relaxation time changes with energy, and not on its length. The second set of values has scattering in proportion to the density of states, which in doped crystals missed measurements by more, nearly always falling short, and sometimes had the wrong sign.", "Doping only moves the Fermi level in the static crystal's bands, which is crude at 10²¹ per cm³. Phonon drag and polarons are left out, and whether the crystal can be so doped or so heated isn't calculated.", "The remaining notes are on the crystal's structure and ground state.", "The gap in r²SCAN is typically 20 to 30% too narrow, by our tests."], "values": {"net_doping_per_cm3": [1e+18, 1e+19, 1e+20, 1e+21], "seebeck_coefficient_microvolt_per_K": {"300 K": [575, 379, 203, 99], "600 K": [733, 535, 343, 182], "900 K": [816, 618, 422, 237]}, "seebeck_coefficient_with_scattering_by_density_of_states_microvolt_per_K": {"300 K": [490, 294, 114, 3], "600 K": [608, 410, 217, 55], "900 K": [692, 494, 298, 116]}, "seebeck_coefficient_by_axis_microvolt_per_K": {"a": {"300 K": [596, 402, 232, 124], "600 K": [774, 576, 383, 213], "900 K": [846, 648, 450, 260]}, "c": {"300 K": [565, 368, 188, 79], "600 K": [703, 505, 313, 153], "900 K": [787, 589, 393, 210]}}, "conductivity_over_relaxation_time_1e18_per_ohm_m_s": {"300 K": [0.023, 0.23, 2.2, 18], "600 K": [0.016, 0.16, 1.6, 13], "900 K": [0.011, 0.11, 1.1, 9.7]}, "conductivity_over_relaxation_time_by_axis_1e18_per_ohm_m_s": {"a": {"300 K": [0.011, 0.11, 1.1, 12], "600 K": [0.01, 0.1, 1.0, 9.7], "900 K": [0.0082, 0.082, 0.81, 7.7]}, "c": {"300 K": [0.048, 0.47, 4.5, 29], "600 K": [0.028, 0.28, 2.7, 20], "900 K": [0.017, 0.17, 1.6, 14]}}, "fermi_level_below_the_valence_band_top_eV": {"300 K": [-0.1, -0.04, 0.03, 0.14], "600 K": [-0.29, -0.17, -0.05, 0.09], "900 K": [-0.52, -0.34, -0.16, 0.03]}, "conductivity_mass_in_electron_masses": {"300 K": [1.2, 1.2, 1.3, 1.6], "600 K": [1.7, 1.7, 1.8, 2.2], "900 K": [2.6, 2.6, 2.6, 2.9]}, "seebeck_mass_in_electron_masses": {"300 K": [1.9, 1.9, 2.1, 3.6], "600 K": [3.2, 3.2, 3.3, 4.1], "900 K": [4.1, 4.1, 4.1, 4.4]}, "highest_power_factor_over_relaxation_time_1e10_W_per_m_K2_s": {"300 K": 17, "600 K": 44, "900 K": 54}, "doping_at_that_power_factor_per_cm3": {"300 K": 1e+21, "600 K": 1e+21, "900 K": 1e+21}, "seebeck_coefficient_at_that_power_factor_microvolt_per_K": {"300 K": 99, "600 K": 182, "900 K": 237}, "with_a_coefficient_of_at_least_100_microvolt_per_K": {"highest_power_factor_over_relaxation_time_1e10_W_per_m_K2_s": {"300 K": 17}, "doping_at_that_power_factor_per_cm3": {"300 K": 1e+21}, "seebeck_coefficient_at_that_power_factor_microvolt_per_K": {"300 K": 101}}, "gap_of_these_bands_eV": 5.47}, "structure": {"cell": {"a": 6.816, "c": 10.023}, "sites": [["Sr", "4a", 0, 0, 0.25], ["Sr", "8h", 0.1814, 0.6814, 0], ["C", "4b", 0, 0.5, 0.25], ["O", "4c", 0, 0, 0], ["O", "16l", 0.1182, 0.6182, 0.3328]], "relaxed_in": "r²SCAN", "starting_structure": "a guess, made by putting other elements into a known structure and scaling its cell"}, "ground_state": {"method": "r²SCAN", "program": "dft", "energy_above_hull_meV_per_atom": 71, "magnetic_order": "none"}, "notes_on_the_results": {"notes": ["The bands have a gap of 5.47 eV, against a gap of 5.47 eV without spin–orbit coupling.", "Within 0.3 eV of their top, the valence bands have maxima at the zone-boundary point k = (0, 0, 1) (one valley), at the zone-boundary point k = (0.5, 0.5, 0) (2 valleys, 0.09 eV lower), at the zone-boundary point k = (0.5, 0.5, 0) (2 valleys, 0.17 eV lower), at a point near k = (0.72, 0.28, 0) (4 valleys, 0.22 eV lower) and further off at other points. Here k is in the reciprocal axes of the conventional cell. Valleys with a barrier of under 15 meV between them count as one.", "The highest power factor is sought among the dopings of 10¹⁷ to 10²¹ per cm³ that give the coefficient the carriers' own sign, and leave the Fermi level within 0.5 eV of the gap. At 300, 600 and 900 K it is still rising at one of those limits. At 300 K its coefficient is under 100 μV/K in size, so the carriers' own conduction of heat would leave a poor thermoelectric."]}, "run_times": {"this_property": ["r²SCAN+SOC single point with band energies, 2 runs (18 atoms, 75 k-points): 20 s (bands at 27 k-points) and 78 s (bands at 112 k-points) on 16 vCPUs (Intel Xeon).", "BoltzTraP2, band interpolation and Boltzmann transport (18 atoms, 16 bands, 115 irreducible k-points): 6 s on 4 vCPUs (AMD EPYC).", "BoltzTraP2, band interpolation and search for valleys (18 atoms, 16 bands, 115 irreducible k-points): 3 s on 4 vCPUs (AMD EPYC).", "Together these used 27 vCPU-minutes."]}}